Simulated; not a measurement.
{"formula": "La4O4SeS2", "space_group": "Amm2", "property": "lattice thermal conductivity", "of": {"temperature_K": 600}, "method": {"name": "the phonons' Boltzmann equation with three-phonon, four-phonon and isotope scattering, and wave-like tunnelling between branches, on forces from r²SCAN", "program": "The DFT code, phono3py 4.13 and FourPhonon 1.3, with our own scripts for the force constants", "known_error": "In our test of r²SCAN near 300 K on 44 crystals that are bonded in three dimensions, it lay typically 13% above single crystals' measured values and 50% above polycrystals', and one in ten was off by a factor of 2."}, "notes": ["The crystal is taken as perfectly ordered, and any mixing of its elements on one kind of site, as in a solid solution, would usually lower the conductivity, and greatly if their masses differ widely.", "The conductivity is a mean over directions, for the perfect lattice as it is at 0 K, whether or not that survives to this temperature.", "The force constants were fitted to the forces in 128 randomly displaced supercells, with Born charges found by perturbation theory with r²SCAN.", "The strongest bonds set the cubic forces' share, which says little of a loosely held atom.", "The carriers' medians are weighted by the heat that each mode carries, and that of the free path needn't be the product of the other two. These medians follow whichever modes still carry the heat, so more scattering can raise them.", "The carriers' speed along a direction is only its part that way, and the figures that name no direction are of the mean.", "Branches are counted from the lowest at each wavevector.", "The phonons' mesh has 910 wavevectors, and a listed mode's share of the heat is that of all its equivalent wavevectors together. The modes nearest Γ also stand for the longer waves that the mesh misses, so their shares, and those of the lowest frequencies, depend on the mesh.", "Tunnelling between branches is in the conductivity, and is left out of the shares of the heat and of the medians.", "An element's sites are numbered in the order in which the structure lists them.", "Wavevectors q are in the reciprocal axes of the conventional cell.", "The remaining notes are on the crystal's structure and ground state.", "The gap in r²SCAN is typically 20 to 30% too narrow, by our tests."], "values": {"conductivity_W_per_m_K": 3.1, "conductivity_by_axis_W_per_m_K": {"a": 3.6, "b": 3.9, "c": 1.9}, "isotopically_pure_conductivity_W_per_m_K": 3.1, "conductivity_in_100_nm_grains_W_per_m_K": 2.4, "conductivity_by_axis_within_one_100_nm_grain_W_per_m_K": {"a": 2.8, "b": 3.2, "c": 1.3}, "frequency_below_which_heat_is_carried_in_100_nm_grains_cm-1": {"50%": 69, "90%": 279}, "percent_of_heat_by_the_lowest_three_branches_in_100_nm_grains": 59, "lattice_thermal_diffusivity_mm2_per_s": 1.6, "isochoric_heat_capacity_MJ_per_m3_K": 1.95, "heat_carriers": {"median_free_path_nm": 16, "median_speed_km_per_s": 2.5, "median_lifetime_ps": 6.4, "percent_of_heat_capacity_that_carries_half_the_heat": 1.5}, "heat_carriers_along_the_best_direction": {"median_speed_km_per_s": 1.8, "median_lifetime_ps": 4.9, "percent_of_heat_capacity_that_carries_half_the_heat": 1.7}, "heat_carriers_along_the_worst_direction": {"median_speed_km_per_s": 1.9, "median_lifetime_ps": 12, "percent_of_heat_capacity_that_carries_half_the_heat": 0.26}, "frequency_below_which_heat_is_carried_cm-1": {"50%": 55, "90%": 167}, "percent_of_heat_by_frequency_cm-1": {"0 to 50": 45, "50 to 100": 36, "100 to 150": 8, "150 to 200": 2, "200 to 250": 1, "250 to 300": 1, "300 to 350": 3, "over 350": 4}, "percent_of_heat_by_branch": {"1": 25, "2": 24, "3": 19, "4": 7, "5": 5, "6": 3, "7 to 33": 17}, "modes_that_carry_the_most_heat": [{"branch": 3, "at": "q = (0, 1/13, 0)", "equivalent_wavevectors": 2, "frequency_cm-1": 35, "speed_km_per_s": 5.4, "lifetime_ps": 26, "percent_of_heat": 2.3}, {"branch": 3, "at": "q = (0, 0, 1/5)", "equivalent_wavevectors": 2, "frequency_cm-1": 24, "speed_km_per_s": 4.6, "lifetime_ps": 46, "percent_of_heat": 2.2}, {"branch": 3, "at": "q = (1/7, 0, 0)", "equivalent_wavevectors": 2, "frequency_cm-1": 27, "speed_km_per_s": 4.8, "lifetime_ps": 35, "percent_of_heat": 2.1}, {"branch": 1, "at": "q = (1/7, 0, 1/5)", "equivalent_wavevectors": 4, "frequency_cm-1": 20, "speed_km_per_s": 2.7, "lifetime_ps": 57, "percent_of_heat": 1.8}, {"branch": 2, "at": "q = (1/7, 1/13, 0)", "equivalent_wavevectors": 4, "frequency_cm-1": 26, "speed_km_per_s": 3.0, "lifetime_ps": 38, "percent_of_heat": 1.6}, {"branch": 3, "at": "q = (1/7, 0, 1/5)", "equivalent_wavevectors": 4, "frequency_cm-1": 32, "speed_km_per_s": 4.3, "lifetime_ps": 19, "percent_of_heat": 1.5}, {"branch": 2, "at": "q = (1/7, 0, 0)", "equivalent_wavevectors": 2, "frequency_cm-1": 16, "speed_km_per_s": 2.9, "lifetime_ps": 64, "percent_of_heat": 1.4}, {"branch": 3, "at": "q = (1/7, 1/13, 1/5)", "equivalent_wavevectors": 8, "frequency_cm-1": 47, "speed_km_per_s": 4.4, "lifetime_ps": 8.1, "percent_of_heat": 1.3}], "heat_capacity_weighted_anharmonic_linewidth_percent_of_frequency": 3.9, "cubic_forces_at_classical_thermal_displacements_percent_of_harmonic": 23, "four_phonon_percent_of_heat_carrying_phonons_scattering": 9, "tunnelling_percent_of_conductivity": 9}, "structure": {"cell": {"a": 8.531, "b": 4.068, "c": 13.026}, "sites": [["La", "2a", 0, 0, 0], ["La", "2b", 0.5, 0, 0.011], ["La", "4c", 0.2392, 0, 0.6866], ["O", "2a", 0, 0, 0.5892], ["O", "2b", 0.5, 0, 0.6118], ["O", "4c", 0.246, 0, 0.0866], ["Se", "2a", 0, 0, 0.3113], ["S", "4c", 0.3735, 0, 0.3504]], "relaxed_in": "r²SCAN", "starting_structure": "a calculated one, made by putting other elements into a structure from the Materials Project or the Crystallography Open Database and relaxing it with the learned potential PET-OMat"}, "ground_state": {"method": "r²SCAN", "program": "dft", "energy_above_hull_meV_per_atom": 2, "magnetic_order": "none"}, "notes_on_the_results": {"notes": ["The conductivity would be 11% higher without four-phonon scattering, and 2% lower in the relaxation-time approximation.", "Our own correction for the longest sound waves, which phono3py's mesh samples poorly, gives 9% of the conductivity.", "The grains' walls are taken to scatter every phonon. The conductivity in grains includes 0.28 W/(m K) of tunnelling, which was calculated again with the walls' scattering added to the modes' widths. The values by axis within one grain include tunnelling.", "Tunnelling isn't calculated again for the mean values without four-phonon scattering and with one isotope of each element, but is held at 0.28 W/(m K).", "By the fitted force constants, the lowest optical mode at Γ is 61 cm⁻¹, moving the atoms mostly along a, with 36% of its kinetic energy on S, 35% on Se and 25% on La (16% on La1); and the lowest mode of the waves that double the cell, at the zone-boundary point q = (0, 0, 1), is 28 cm⁻¹, moving the atoms mostly along a, with 74% of its kinetic energy on La (38% on La3 and 26% on La1). Under 40 cm⁻¹ the fit can be off by tens of cm⁻¹, and can hide a weak instability. A mode can be low because its atoms are heavy, so these shares needn't show which atom is held most loosely.", "A separate calculation of its harmonic spectrum, by frozen waves, found no imaginary mode at its own wavevectors."]}, "run_times": {"this_property": ["Drawing of randomly displaced supercells: 1 s on 4 vCPUs (Intel Xeon).", "r²SCAN single point, 110 runs: from 11 s (33 atoms, 4 k-points) to 54 s (55 atoms, 4 k-points) on 4 vCPUs, summing to 45 min.", "r²SCAN single point, 22 runs: from 11 s to 17 s (both of those: 44 atoms, 2×2×2 k-mesh) on 16 vCPUs (AMD EPYC), summing to 4.9 min.", "r²SCAN DFPT permittivity and Born charges with their ground state (11 atoms, 80 k-points, 300-point k-mesh for the density and further k-points of its own for the field's response): 58 s on 16 vCPUs (AMD EPYC).", "phono3py and FourPhonon, phonon Boltzmann transport with three-phonon scattering and randomly sampled four-phonon processes, after a fit of force constants to given forces (11 atoms, 910 three-phonon q-points): 3.5 min on 16 vCPUs (AMD EPYC).", "Together these used 5.5 vCPU-hours."]}}